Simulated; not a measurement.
{"material": "amorphous SiO₂/largely crystalline HfO₂ with an oxide layer of 50% Eu and 50% Nb", "family": "dipole layers between amorphous silica and largely crystalline hafnia", "design": {"dopant": "Eu", "codopant": "Nb", "share": 50}, "added_cations_1e14_per_cm2": {"Eu": 3.63, "Nb": 3.63}, "method": "Learned potentials made this structure. NEP89 quenched the two films, and PET-MAD relaxed them, and then, with every mass set to 25 u, melted the middle of the stack at 5000 K, held it at 3200 K for 4.5 ps, cooled it to 1400 K in 9 ps and then to 100 K, and relaxed it. r²SCAN in VASP at 420 eV (PAW, Γ point, dipole correction) then relaxed it for up to 12 steps, towards 0.12 eV/Å. Atoms tagged 0 stayed where the potentials put them, and those tagged 2 moved as one body. A threshold shift is the vacuum step of a blank, which is the same stack with a layer of HfO₂, less this stack's. The learned potential is poor for open 4f shells, so it melted Y in place of Eu, and only the DFT relaxation tells the two apart. There Eu is trivalent, with its 4f electrons held in the core, so their levels are left out of the gap. Our DFT code has no PAW file of Eu, Gd or Yb with 4f in the core, so VASP calculated these cells. The undoped ones are our DFT code's.", "check_against_measurements": "This method missed its check: for six elements, differences between mean shifts were 0.32 V off, where 0.25 was allowed and predicting no change gives 0.44. That supports a large change's direction, and not its size. The other quantities are unchecked. No measured shift was compared for Eu. No measured shift was compared for Nb.", "limits": "There is no silicon channel, gate metal or fixed charge, and the layer was put at the interface by hand. The potentials have no explicit long-range electrostatics. PET-MAD's energies favour large dipoles more than r²SCAN's do, so it probably exaggerates differences between layers. The slab's free faces can set its gap. The melt's height is fixed by an assumed volume for each oxide, which the added thickness mostly repeats.", "note": "This is one small glass. Its step scatters from glass to glass by 0.6 to 1.2 V, depending on the layer, so only the mean of many is a prediction. A state's shares are of its weight inside VASP's PAW spheres, and another division would give other shares.", "zero_of_the_shifts": "The blank only adds HfO₂ to HfO₂, which should shift nothing, yet its vacuum step lies 0.26 ± 0.05 V from that of the stack with no layer, for an unknown cause. So the zero of these shifts is unsure by about that much, and those from the blank were mostly more negative than the measured ones. This layer's mean shift is negative from the blank and positive from the stack with no layer, so the calculation doesn't show which way it moves a threshold.", "threshold_shift_of_all_cells_V": {"mean": -0.213, "standard_error": 0.067, "cells": 127, "mean_from_the_stack_with_no_layer": 0.052}, "r2SCAN": {"vacuum_step_hafnia_less_silica_eV": -0.214, "slab_gap_eV": 3.021, "highest_filled_state_shares": {"O": 0.91, "Si": 0.0, "Hf": 0.09, "Eu": 0.0, "Nb": 0.0}, "lowest_empty_state_shares": {"O": 0.15, "Si": 0.0, "Hf": 0.04, "Eu": 0.05, "Nb": 0.77}, "threshold_shift_V": -0.56, "largest_force_left_eV_per_angstrom": 0.173, "dopants": {"Eu": {"effective_coordination_number": 5.08, "oxygen_bond_angstrom": 2.27, "share_of_its_oxygens_on_Si": 0.06, "share_of_its_oxygens_on_Hf": 0.53}, "Nb": {"effective_coordination_number": 4.33, "oxygen_bond_angstrom": 1.915, "share_of_its_oxygens_on_Si": 0.06, "share_of_its_oxygens_on_Hf": 0.53}}, "Si_O_Si_bridges": 47, "oxygens_on_one_Si": 2, "O_O_bonds": 0}, "structure_from_the_learned_potentials": {"cell_angstrom": [10.5, 10.5, 30.0], "elements": "O O O O O O Si O O O O Si O Si O O O O O O Si Si O O O Si O O Si Si O O Si O O O Si Si O O O Si O Si O Si O O O O O Si Si Si O O Si Si O Si O Si O Si O O O Si O O O Si O O O Hf O O O Hf Hf Hf O O O Hf Hf O O O O O O O O O O O Hf O O Hf O Hf O Hf O O Hf Hf O O Hf O O Hf Hf Hf O O O O O Hf Hf Hf O O O O O O Hf O O O Hf Hf O O Hf Hf O O O Eu O O Nb O Nb Nb O O O Eu O Eu O O O O Eu Nb O O O O", "tags": "100011010110110101000100011010111101001101001011100110001101101100100010121122221211212212122221111112212112212121122112222121111212211211122212111111111111111111111111", "positions_angstrom": [[0.125, 5.569, 12.76], [0.661, 9.747, 8.368], [6.392, 0.08, 6.103], [7.056, 6.276, 7.992], [9.239, 1.02, 11.886], [6.669, 4.503, 10.024], [3.548, 4.322, 8.614], [3.464, 10.319, 17.464], [1.014, 5.761, 5.745], [1.778, 9.182, 10.743], [7.54, 9.829, 13.422], [2.032, 4.522, 6.044], [3.901, 6.809, 11.88], [6.533, 9.49, 10.12], [0.21, 8.219, 6.25], [8.64, 2.152, 9.663], [8.786, 9.761, 7.092], [3.614, 5.347, 9.835], [6.623, 9.384, 8.517], [3.448, 2.837, 9.262], [7.683, 5.137, 8.923], [4.637, 8.235, 12.05], [4.848, 4.446, 7.645], [6.923, 8.059, 6.167], [3.56, 4.6, 5.392], [10.301, 6.098, 9.712], [4.995, 4.328, 11.921], [0.083, 6.417, 8.156], [1.557, 10.281, 9.597], [8.781, 2.547, 8.117], [7.647, 8.636, 10.94], [2.478, 4.638, 12.175], [1.893, 9.35, 12.35], [3.47, 9.173, 12.738], [0.452, 0.403, 5.989], [0.514, 2.916, 12.175], [10.4, 6.648, 6.546], [6.131, 1.59, 6.67], [0.63, 4.796, 10.267], [8.838, 7.526, 12.939], [1.228, 3.154, 5.595], [0.908, 4.448, 11.839], [7.602, 1.926, 7.229], [0.953, 1.858, 6.556], [0.051, 7.281, 10.791], [5.069, 4.354, 6.038], [8.738, 5.829, 9.919], [5.086, 8.968, 10.66], [7.198, 2.71, 11.856], [2.431, 1.623, 7.165], [10.278, 2.245, 7.61], [0.341, 1.349, 11.776], [7.963, 1.564, 11.01], [3.51, 1.493, 8.357], [5.62, 2.829, 5.718], [5.017, 1.381, 7.823], [7.538, 8.487, 12.574], [6.586, 4.199, 11.64], [8.871, 6.285, 6.06], [3.777, 5.272, 11.445], [0.832, 1.087, 10.249], [7.275, 6.494, 6.401], [7.312, 5.105, 12.78], [10.332, 7.154, 12.4], [2.263, 4.556, 7.656], [8.531, 4.134, 7.985], [6.82, 0.524, 10.564], [10.399, 9.663, 6.922], [6.222, 5.468, 5.646], [3.064, 0.186, 9.166], [0.964, 8.172, 13.03], [7.186, 9.444, 6.982], [8.746, 6.685, 18.544], [4.038, 10.221, 24.596], [5.94, 4.032, 18.728], [7.766, 0.268, 18.887], [9.275, 2.575, 22.594], [7.534, 7.781, 24.55], [7.54, 10.224, 24.599], [5.786, 3.822, 24.178], [5.727, 2.689, 20.423], [7.537, 1.164, 23.074], [7.716, 1.761, 16.647], [7.539, 1.35, 20.755], [4.036, 2.528, 24.546], [0.461, 0.159, 18.964], [4.041, 6.409, 23.073], [9.288, 0.045, 22.785], [4.266, 9.263, 21.01], [4.035, 4.972, 24.604], [0.502, 6.861, 15.627], [2.281, 2.568, 22.593], [0.541, 4.968, 24.608], [9.282, 7.822, 22.593], [5.79, 0.046, 22.781], [8.156, 9.566, 17.131], [7.25, 6.622, 20.959], [5.662, 8.585, 16.431], [2.228, 2.847, 20.568], [5.92, 6.572, 18.652], [9.05, 4.217, 18.965], [5.79, 9.074, 24.171], [5.783, 2.572, 22.59], [4.056, 5.431, 18.718], [7.536, 4.973, 24.608], [9.264, 2.798, 20.503], [7.426, 3.85, 20.864], [0.531, 2.526, 24.549], [9.284, 3.823, 24.183], [5.642, 7.892, 20.473], [5.789, 5.293, 22.789], [8.965, 4.122, 15.226], [7.537, 6.412, 23.078], [4.091, 6.537, 20.823], [4.068, 1.764, 15.892], [2.291, 9.07, 24.171], [0.541, 6.406, 23.076], [7.344, 7.811, 17.48], [0.59, 4.044, 20.389], [2.297, 7.818, 22.586], [7.53, 2.53, 24.551], [4.044, 7.779, 24.544], [9.289, 5.296, 22.796], [2.394, 7.773, 20.46], [4.037, 1.16, 23.071], [0.12, 5.7, 19.19], [0.757, 1.172, 17.113], [9.318, 9.814, 19.574], [0.51, 1.471, 20.868], [0.546, 7.777, 24.543], [6.623, 9.095, 19.183], [2.289, 5.29, 22.786], [9.288, 9.075, 24.176], [4.012, 1.477, 20.973], [0.618, 6.838, 20.857], [0.539, 10.217, 24.602], [7.412, 5.328, 19.474], [3.836, 10.498, 19.474], [3.896, 3.939, 20.223], [2.286, 0.042, 22.782], [0.536, 1.158, 23.076], [2.287, 3.822, 24.179], [2.174, 6.183, 19.026], [5.79, 7.821, 22.586], [5.636, 1.289, 18.877], [1.964, 5.259, 16.038], [9.373, 1.703, 18.797], [6.18, 4.308, 15.454], [3.914, 8.489, 16.896], [10.157, 9.835, 15.026], [7.586, 5.181, 14.725], [2.553, 2.085, 16.855], [1.946, 9.697, 19.962], [2.644, 8.736, 15.471], [7.656, 6.748, 15.777], [5.761, 2.709, 16.904], [3.66, 6.497, 16.861], [9.811, 2.986, 16.956], [0.564, 4.733, 17.5], [3.909, 8.262, 18.844], [6.017, 7.878, 12.855], [0.709, 8.935, 17.694], [8.213, 0.085, 15.241], [0.774, 8.65, 15.879], [2.442, 1.675, 18.932], [1.238, 0.324, 12.696], [1.541, 3.113, 15.667], [3.404, 3.85, 17.467]]}, "structure_after_r2SCAN": {"cell_angstrom": [10.5, 10.5, 30.0], "elements": "O O O O O O Si O O O O Si O Si O O O O O O Si Si O O O Si O O Si Si O O Si O O O Si Si O O O Si O Si O Si O O O O O Si Si Si O O Si Si O Si O Si O Si O O O Si O O O Si O O O Hf O O O Hf Hf Hf O O O Hf Hf O O O O O O O O O O O Hf O O Hf O Hf O Hf O O Hf Hf O O Hf O O Hf Hf Hf O O O O O Hf Hf Hf O O O O O O Hf O O O Hf Hf O O Hf Hf O O O Eu O O Nb O Nb Nb O O O Eu O Eu O O O O Eu Nb O O O O", "tags": "100011010110110101000100011010111101001101001011100110001101101100100010121122221211212212122221111112212112212121122112222121111212211211122212111111111111111111111111", "positions_angstrom": [[0.176, 5.579, 12.764], [0.661, 9.747, 8.368], [6.392, 0.08, 6.103], [7.056, 6.276, 7.992], [9.263, 1.029, 11.89], [6.66, 4.474, 9.986], [3.548, 4.322, 8.614], [3.468, 10.434, 17.399], [1.014, 5.761, 5.745], [1.782, 9.173, 10.739], [7.516, 9.833, 13.272], [2.032, 4.522, 6.044], [3.896, 6.795, 11.886], [6.558, 9.456, 10.116], [0.21, 8.219, 6.25], [8.641, 2.137, 9.658], [8.786, 9.761, 7.092], [3.631, 5.351, 9.83], [6.623, 9.384, 8.517], [3.448, 2.837, 9.262], [7.683, 5.137, 8.923], [4.656, 8.208, 12.042], [4.848, 4.446, 7.645], [6.923, 8.059, 6.167], [3.56, 4.6, 5.392], [10.3, 6.107, 9.716], [5.019, 4.33, 11.923], [0.083, 6.417, 8.156], [1.559, 10.276, 9.598], [8.781, 2.547, 8.117], [7.67, 8.554, 10.886], [2.499, 4.61, 12.152], [1.924, 9.356, 12.344], [3.504, 9.173, 12.711], [0.452, 0.403, 5.989], [0.524, 2.919, 12.174], [10.4, 6.648, 6.546], [6.131, 1.59, 6.67], [0.634, 4.807, 10.267], [8.854, 7.503, 12.944], [1.228, 3.154, 5.595], [0.925, 4.445, 11.834], [7.602, 1.926, 7.229], [0.953, 1.858, 6.556], [0.042, 7.289, 10.796], [5.069, 4.354, 6.038], [8.739, 5.823, 9.917], [5.113, 8.924, 10.647], [7.188, 2.691, 11.835], [2.431, 1.623, 7.165], [10.278, 2.245, 7.61], [0.364, 1.35, 11.781], [7.976, 1.545, 11.013], [3.51, 1.493, 8.357], [5.62, 2.829, 5.718], [5.017, 1.381, 7.823], [7.551, 8.445, 12.523], [6.604, 4.189, 11.606], [8.871, 6.285, 6.06], [3.796, 5.258, 11.441], [0.837, 1.083, 10.248], [7.275, 6.494, 6.401], [7.388, 5.153, 12.637], [10.364, 7.16, 12.412], [2.263, 4.556, 7.656], [8.531, 4.134, 7.985], [6.858, 0.478, 10.573], [10.399, 9.663, 6.922], [6.222, 5.468, 5.646], [3.064, 0.186, 9.166], [0.987, 8.189, 13.025], [7.186, 9.444, 6.982], [8.759, 6.734, 18.468], [4.072, 10.272, 24.498], [5.967, 4.104, 18.677], [7.813, 0.289, 18.891], [9.308, 2.626, 22.497], [7.568, 7.832, 24.453], [7.574, 10.275, 24.501], [5.819, 3.874, 24.081], [5.756, 2.742, 20.341], [7.571, 1.215, 22.976], [7.753, 1.883, 16.539], [7.571, 1.399, 20.693], [4.069, 2.58, 24.448], [0.488, 0.21, 18.917], [4.074, 6.46, 22.975], [9.321, 0.096, 22.687], [4.287, 9.304, 20.921], [4.068, 5.023, 24.506], [0.474, 6.945, 15.538], [2.314, 2.62, 22.496], [0.574, 5.019, 24.51], [9.316, 7.874, 22.495], [5.823, 0.097, 22.684], [8.208, 9.622, 17.141], [7.275, 6.662, 20.879], [5.73, 8.737, 16.363], [2.264, 2.906, 20.494], [5.957, 6.636, 18.582], [9.103, 4.285, 18.915], [5.824, 9.125, 24.073], [5.817, 2.623, 22.493], [4.08, 5.488, 18.659], [7.569, 5.024, 24.51], [9.305, 2.846, 20.422], [7.466, 3.881, 20.767], [0.564, 2.577, 24.451], [9.318, 3.874, 24.085], [5.676, 7.942, 20.407], [5.823, 5.344, 22.691], [9.015, 4.266, 15.116], [7.571, 6.463, 22.981], [4.125, 6.598, 20.721], [4.092, 1.816, 15.742], [2.325, 9.122, 24.073], [0.575, 6.457, 22.978], [7.377, 7.869, 17.452], [0.64, 4.09, 20.287], [2.33, 7.869, 22.489], [7.564, 2.581, 24.453], [4.078, 7.83, 24.446], [9.322, 5.347, 22.698], [2.432, 7.844, 20.379], [4.071, 1.211, 22.973], [0.163, 5.758, 19.121], [0.798, 1.146, 17.048], [9.368, 9.867, 19.569], [0.547, 1.53, 20.786], [0.579, 7.828, 24.445], [6.668, 9.14, 19.149], [2.322, 5.342, 22.688], [9.322, 9.126, 24.078], [4.042, 1.533, 20.89], [0.667, 6.885, 20.773], [0.572, 10.269, 24.504], [7.446, 5.376, 19.409], [3.865, 10.564, 19.407], [3.922, 3.992, 20.148], [2.319, 0.094, 22.684], [0.57, 1.209, 22.978], [2.32, 3.873, 24.081], [2.224, 6.258, 18.952], [5.824, 7.872, 22.489], [5.674, 1.344, 18.818], [2.014, 5.33, 15.885], [9.393, 1.74, 18.728], [6.225, 4.461, 15.318], [3.954, 8.576, 16.81], [10.087, 9.893, 14.936], [7.649, 5.351, 14.603], [2.593, 2.088, 16.789], [1.986, 9.76, 19.88], [2.64, 8.829, 15.393], [7.694, 6.92, 15.7], [5.769, 2.819, 16.79], [3.724, 6.566, 16.793], [9.861, 3.047, 16.863], [0.599, 4.876, 17.409], [3.944, 8.355, 18.761], [6.039, 7.817, 12.831], [0.712, 8.959, 17.672], [8.083, 0.107, 15.195], [0.749, 8.742, 15.825], [2.461, 1.743, 18.87], [1.286, 0.335, 12.686], [1.518, 3.141, 15.617], [3.454, 3.894, 17.405]]}, "run_times": ["melt and quench of 2 cells with the learned potential PET-MAD, 64 runs (168 atoms): 2,501 to 6,194 s each on 4 vCPUs (AMD EPYC, Intel Xeon).", "r²SCAN relaxation in VASP, 128 runs (168 atoms): 1,434 to 18,487 s each on 16 vCPUs (AMD EPYC, Intel Xeon).", "HSE06 single point in VASP, 4 runs (168 atoms): 1,682 to 2,807 s each on 16 vCPUs (AMD EPYC, Intel Xeon)."]}